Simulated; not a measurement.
{"formula": "CsBa2PuO6", "space_group": "P2_1/c", "property": "magnetic ground state among collinear orders", "method": {"name": "r²SCAN+U (U = 1 eV on Pu)", "program": "dft", "known_error": "Our tests don't give its error for the magnetic order of a compound of Np or Pu, and it can choose the wrong order, or give one to a crystal that really has none."}, "notes": ["The moments are spins alone, and a site's is that within a sphere whose radius is about 0.4 of its atom's shortest bond.", "A label such as O1 counts that element's sites, in the structure's order.", "The values with spin–orbit coupling rest on a further run, with no atom moved and the spins started along c. All the others leave it out. A small change in an actinide's spin doesn't show that the coupling matters little.", "The moments on plutonium are the spins alone, without the orbital moment, which opposes the spin and is usually as large or larger. The real moments on plutonium, and their order, may be quite different, or they may vanish.", "With spin–orbit coupling a gap in r²SCAN+U is usually too narrow, so it needn't be nearer the real one than the gap without."], "caution": "Some of these results are doubtful; see the notes after them.", "values": {"magnetic_order": "ferromagnetic", "kind_of_order_is_decided_in_this_method": false, "net_moment_μB_per_formula_unit": 1.0, "magnetisation_T": 0.059, "site_moments_μB": {"Pu": 1.26, "O1": -0.08, "O2": -0.09, "O3": -0.08}, "with_spin_orbit": {"sizes_of_spin_moments_μB": {"Pu": 1.14}, "net_spin_moment_μB_per_formula_unit": 0.97}, "without_it_on_the_same_k_points": {"sizes_of_spin_moments_μB": {"Pu": 1.26}, "net_spin_moment_μB_per_formula_unit": 1.0}, "list_of_orders": [{"order": "spins opposed in none of the Pu–Pu pairs at 6.28 Å, half at 6.48 Å and all at 6.84 Å", "energy_meV_per_magnetic_atom": -0.2}, {"order": "spins opposed in all of the Pu–Pu pairs at 6.28 Å, none at 6.48 Å and none at 6.84 Å", "energy_meV_per_magnetic_atom": -0.2}, {"order": "spins opposed in all of the Pu–Pu pairs at 6.28 Å, half at 6.48 Å and none at 6.84 Å", "energy_meV_per_magnetic_atom": -0.1}, {"order": "spins opposed in all of the Pu–Pu pairs at 6.28 Å, all at 6.48 Å and none at 6.84 Å", "energy_meV_per_magnetic_atom": -0.1}, {"order": "parallel spins", "energy_meV_per_magnetic_atom": 0}]}, "structure": {"cell": {"a": 6.284, "b": 6.838, "c": 11.001, "beta": 123.88}, "sites": [["Cs", "2a", 0, 0, 0], ["Ba", "4e", 0.2221, 0.0247, 0.7302], ["Pu", "2d", 0.5, 0, 0.5], ["O", "4e", 0.2134, 0.1476, 0.4842], ["O", "4e", 0.2375, 0.7075, 0.8737], ["O", "4e", 0.4451, 0.1298, 0.3202]], "relaxed_in": "r²SCAN+U (U = 1 eV on Pu)", "starting_structure": "a calculated one from the Alexandria database"}, "ground_state": {"method": "r²SCAN+U", "program": "dft", "energy_above_hull_meV_per_atom": 0}, "notes_on_the_results": {"notes": ["By their coarse meshes of k-points, the list's energies can be several meV off.", "The lowest orders that were compared lie within 1 meV per magnetic atom of each other, so in this method the crystal would order only below about 10 K, if at all, unless other pairs of spins couple more strongly.", "The magnetic order is undecided, since the lowest states are too close to rank with confidence. One of them has opposed spins and no net moment, and the values are for another.", "No state is clearly lower than this one, of those found from nine collinear starts. The list's distances and energies, per Pu, are from rougher runs with fewer k-points, on the structure relaxed from parallel spins. With the full k-points, and relaxed only where that promised a gain, the best other state lies 0.2 meV per Pu lower. That is so slight that parallel spins are shown by convention. The gap depends on the order: in r²SCAN+U and on the same k-points, another state, with opposed spins and no net moment, has a gap that is 0.08 eV wider. The list leaves out further states, from 0.0 up.", "The electrons with a U may settle in several states, and this is the lowest that a search found in this cell."]}}